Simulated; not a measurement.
{"film": "amorphous In₂O₃", "defect": "one added H", "method": "Plane-wave PAW DFT in VASP 6.6.1, with the potentials In_d, Ga_d_GW, Zn, O and H, at 450 eV, in a periodic amorphous cell of about 72 metal atoms, made self-consistent at the one k-point (¼, ¼, ¼). Each run begins with a rough one in PBEsol, which in a charged cell gives a BRMIX warning, as it starts from neutral atoms. Every run is a single point at a structure that r²SCAN relaxed in our DFT code, in a cell that a learned potential had quenched. A defect's structure is a minimum from a search about one site. It needn't be the lowest there, nor its charge the stable one. The cell has one defect for about 100 O, and a uniform background cancels any charge. Its O are matched to the perfect film's by the least movement, which also names any vacant site, and a distance from the defect is from the nearest of that site and its H. r²SCAN and LAK are meta-GGAs, and HSE06 is a screened hybrid. A quadrupole coupling, as NMR sees it, is C_Q = eQV_zz/h, where V_zz is the largest principal value in size of the electric field gradient at the nucleus, with the atoms at rest and no spin. η is that tensor's asymmetry, from 0 to 1, and near 1 the sign of C_Q means little. Q is 2.85783 for ²H, −25.58 for ¹⁷O, 772 for ¹¹⁵In, 107 for ⁷¹Ga and 122 for ⁶⁷Zn, in mb (Pyykkö, Mol. Phys. 116, 1328, 2018), the last good to 8%. The cores are frozen, so their polarisation is left out. The atoms described are any H, any hydroxyl's O, the nearest metal to any H on metal and, where electrons are trapped, the nearby metal or pair of metals whose spheres gain most s electrons in r²SCAN. Beside an H, those must also match the metals that hold the electrons in our DFT code. If that leaves no O or no metal, the most changed one is added, which is that within 4 Å whose 1s level the defect moves most, up or down. In, Ga and Zn count as bonded to O within 2.65, 2.35 and 2.5 Å, and to H within 2.45, 2.2 and 2.25, and H to O within 1.3.", "film's_making": "The film is modelled by 7 cubic, periodic and stoichiometric cells of 180 atoms, with no surface and no hydrogen of their own. A learned potential cooled each from a melt, at 30 K/ps from 1,900 to 700 K, at no pressure. Most compositions were cooled more slowly, but those like this one then tend to crystallise. 5 more of this film's cells were dropped for beginning to crystallise. r²SCAN relaxed the cells to zero pressure, though a cube keeps a shear stress of about 1 GPa, and aged them: it put a vacancy (neutral, and +2) or a proton at each O, or a hydride beside each metal atom, relaxed, undid that and relaxed again, and kept any form that was over 0.04 eV lower with no O–O or metal–metal bond. A wider search can still find lower ones. A sputtered or ALD film isn't made so, and its structure may differ.", "known_errors": "Against PySCF's r²SCAN with all electrons in 11 small molecules, the gradients at In, Ga and Zn were on average 10 to 12% too small with the usual potentials, and 2 to 4% with semicore ones, which free the next s and p shells. With either they were about 4% too small at O, and 3% too large at H. In four cells of amorphous InGaZnO₄, semicore potentials raised In's by 10%, Ga's by 9% and Zn's by 4%. No value here is corrected for that. In five defects' cells with the usual potentials, a cutoff of 600 eV or four k-points moved an element's in r²SCAN by under 1% on average. No larger cell was tried, and no second code has repeated a film.", "lab_check": "Against seven measured couplings of Zn, Ga and O in crystalline oxides and hydroxides, r²SCAN's median miss was 20%, which misses our bar of 15%, LAK's 20% and HSE06's 18%. r²SCAN's were 20 to 26% too small at three Ga, 43% at the one Zn, and up to 17% too large at three O. With semicore potentials, which we tried afterwards, its median miss was 18%. We found none at In or H, or in a film.", "series": "Quadrupole couplings: added H atoms in amorphous In₂O₃", "cell": {"name": "cell 1, site 90", "atoms_with_no_defect": "In72 O108", "side_Å": 13.46, "film's_density_g/cm³": 6.77}, "charge": "−1", "hydrogen_is": "a hydroxyl", "atoms_within_4_Å_of_the_defect_or_described_below,_by_their_numbers_in_this_cell,_xyz_in_Å": "H 180: 0.00 0.00 0.00; O 167: 0.92 -0.14 -0.37; O 96: -1.49 0.43 -0.06; In 67: 0.04 -1.46 -1.88; In 60: -1.11 1.19 1.92; In 70: 1.12 2.01 -1.10; O 90: 0.97 0.79 2.37; O 86: -1.21 -1.08 2.23; In 18: 2.47 -0.39 1.24; O 161: -0.03 2.79 0.61; O 78: 0.21 -2.87 -0.33; In 21: -2.85 -1.16 0.41; O 84: -1.17 -0.07 -2.99; In 12: -2.32 1.47 -1.70; O 170: 2.70 1.81 0.33; O 152: 1.78 0.92 -2.80; In 38: -0.92 -3.07 1.40; O 145: -0.52 2.53 -2.47; O 158: 1.93 -2.21 -2.32; In 33: 1.70 2.85 1.90; In 46: 0.39 -1.09 3.68; In 4: -2.62 -3.68 -1.14", "about_this_form": ["This form is a minimum in r²SCAN, but not in HSE06. Relaxing it in HSE06 in our DFT code led to another structure, with a move of 0.6 Å. All values here, HSE06's included, are at r²SCAN's structure.", "Its H is bonded as at charge +1, and metals nearby trap the two further electrons. Except in Ga-rich films with no In, such forms nearly always lie over their site's form at +1 in HSE06, even with the Fermi level at the conduction edge.", "The film doesn't go back once this defect is undone, so its changes include a lasting rearrangement."], "nuclei": [{"nucleus": "²H of atom 180", "is": "a hydroxyl's H", "neighbours_(and_how_many_O_each_metal_has)": "nearest O at 1.004 and 1.56 Å; its O has In at 2.19 Å (5 O), In at 2.24 Å (7 O), In at 2.28 Å (6 O)", "C_Q_MHz": {"r²SCAN": 0.183, "LAK": 0.179, "HSE06": 0.184}, "η": {"r²SCAN": 0.1, "LAK": 0.11, "HSE06": 0.1}}, {"nucleus": "¹⁷O of atom 167", "is": "a hydroxyl's O", "neighbours_(and_how_many_O_each_metal_has)": "In at 2.19 Å (5 O), In at 2.24 Å (7 O), In at 2.28 Å (6 O); H at 1.004 Å", "from_the_defect_Å": 1.0, "in_the_perfect_film": "In at 2.18 Å (7 O), In at 2.21 Å (5 O), In at 2.22 Å (6 O), In at 2.22 Å (6 O)", "moved_from_there_Å": 1.85, "in_the_perfect_film_in_r²SCAN": {"C_Q_MHz": -1.75, "η": 0.99}, "C_Q_MHz": {"r²SCAN": -3.36, "LAK": -3.71, "HSE06": -3.32}, "η": {"r²SCAN": 0.66, "LAK": 0.58, "HSE06": 0.69}}, {"nucleus": "¹¹⁵In of atom 21", "is": "a metal with a share of the trapped electrons", "neighbours": "O at 2.14, 2.14, 2.16 and 2.45 Å; nearest metal In at 2.88 Å", "from_the_defect_Å": 3.1, "in_the_perfect_film": "O at 2.05, 2.13, 2.14, 2.17, 2.23 and 2.47 Å; nearest metal In at 2.97 Å", "moved_from_there_Å": 0.61, "s_electrons_gained_in_r²SCAN": 0.12, "in_the_perfect_film_in_r²SCAN": {"C_Q_MHz": 208, "η": 0.39}, "C_Q_MHz": {"r²SCAN": 219, "LAK": 226, "HSE06": 232}, "η": {"r²SCAN": 0.74, "LAK": 0.68, "HSE06": 0.71}}, {"nucleus": "¹¹⁵In of atom 4", "is": "a metal with a share of the trapped electrons", "neighbours": "O at 2.07, 2.18, 2.21 and 2.30 Å; nearest metal In at 2.97 Å", "from_the_defect_Å": 4.66, "in_the_perfect_film": "O at 2.06, 2.07, 2.19, 2.20 and 2.29 Å; nearest metal In at 3.11 Å", "moved_from_there_Å": 0.25, "s_electrons_gained_in_r²SCAN": 0.07, "in_the_perfect_film_in_r²SCAN": {"C_Q_MHz": 381, "η": 0.74}, "C_Q_MHz": {"r²SCAN": 360, "LAK": 364, "HSE06": 382}, "η": {"r²SCAN": 0.56, "LAK": 0.62, "HSE06": 0.57}}], "other_atoms_within_4_Å": {"columns": "the atom (and its neighbours), its distance from the defect in Å, C_Q in MHz in the perfect film in r²SCAN, the same here in r²SCAN, LAK and HSE06, and η here in r²SCAN", "rows": ["O 96 (In3, was In4) 1.56 -2.18 2.94 2.69 3.08 0.52", "In 67 (5 O, was 7 O) 2.38 -144 -191 -190 -201 0.78", "In 60 (6 O) 2.51 -134 200 197 209 0.59", "In 70 (6 O, was 5 O) 2.55 122 140 141 149 0.93", "O 90 (In4, was In3) 2.68 4.28 3.43 3.21 3.63 0.18", "O 86 (In4) 2.76 5.56 5.65 5.22 5.95 0.66", "In 18 (7 O, was 6 O) 2.79 -213 100 98 105 0.99", "O 161 (In4) 2.86 2.56 1.92 1.80 2.03 0.55", "O 78 (In3, was In4) 2.90 1.58 4.86 4.48 5.09 0.15", "O 84 (In4) 3.21 1.29 -1.53 -1.52 -1.55 0.55", "In 12 (6 O) 3.23 262 -246 -246 -261 0.42", "O 170 (In4, was In3) 3.27 -4.07 2.63 2.45 2.74 0.76", "O 152 (In4) 3.44 -1.76 2.92 2.77 3.02 0.55", "In 38 (5 O, was 6 O) 3.49 246 -152 -150 -160 0.58", "O 145 (In4) 3.58 2.09 -2.01 -1.96 -2.04 0.96", "O 158 (In3) 3.74 2.26 3.72 3.52 3.88 0.30", "In 33 (6 O) 3.82 -113 174 173 182 0.72", "In 46 (6 O, was 5 O) 3.86 -246 174 172 183 0.96"]}, "run_times": ["r²SCAN ground state, with core levels and field gradients, in VASP, 2 runs (180 to 181 atoms): 491 to 620 s each on 16 vCPUs (Intel Xeon).", "LAK ground state, with core levels and field gradients, in VASP (181 atoms): 958 s on 16 vCPUs (AMD EPYC).", "HSE06 ground state, with core levels and field gradients, in VASP (181 atoms): 2,257 s on 16 vCPUs (Intel Xeon)."]}